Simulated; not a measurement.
{"formula": "Gd2CI2", "space_group": "P-3m1", "property": "Mössbauer parameters", "of": {"nucleus": "155Gd"}, "method": {"name": "r²SCAN+rVV10", "program": "dft", "known_error": "In our tests its isomer shifts missed 17 measured ones by 0.02 mm/s on average, of a range of 0.7."}, "notes": ["The parameters are for atoms at rest. Velocities are for the γ ray of 86.5 keV. The coupling is eQVzz, for the ground level's tabulated quadrupole moment Q of +1270 mb (Stone, IAEA, INDC(NDS)-0833, 2021).", "The isomer shift is against a source in SmPd₃, from the density at the nucleus by a straight line that is fitted to the measured shifts of 17 sites. Thirteen of those sites are in closely related silicides, and none is in an oxide. In our tests on three metals, Vzz was 0.4 to 1.6 times the measured one.", "Spin–orbit coupling is left out, which can move the gradients at and beside Gd and I. In our tests it moved some heavy elements' by next to nothing, and Bi's in Bi₂Se₃ by over half.", "The gradients are those of the magnetic state, whose order, uneven filling of the orbitals or slight distortion can give a site a gradient or an asymmetry that the structure's symmetry forbids.", "The remaining notes are on the crystal's structure and ground state.", "With spin–orbit coupling a gap in r²SCAN+rVV10 is usually too narrow, so it needn't be nearer the real one than the gap without.", "r²SCAN+rVV10 can choose the wrong magnetic order, or give one to a crystal that really has none."], "caution": "The crystal's structure or ground state is in some doubt; see the notes after the results.", "structure": {"cell": {"a": 3.896, "c": 10.536}, "sites": [["Gd", "2d", "1/3", "2/3", 0.1266], ["C", "1a", 0, 0, 0], ["I", "2d", "1/3", "2/3", 0.6672]], "relaxed_in": "r²SCAN+rVV10", "starting_structure": "a guess, made by putting other elements into a known structure and scaling its cell"}, "values": {"sites": {"Gd": {"isomer_shift_mm_per_s": 0.44, "quadrupole_coupling_mm_per_s": 0.74, "Vzz_1e21_V_per_m2": 1.67, "asymmetry": 0.21, "Vzz_axis": "along c"}}}, "ground_state": {"method": "r²SCAN+rVV10", "program": "dft", "energy_above_hull_meV_per_atom": 52, "magnetic_order": "antiferromagnetic", "kind_of_order_is_decided_in_this_method": false}, "notes_on_the_results": {"notes": ["No hyperfine field is given, since in our tests at Eu and Gd its contact part was 3 to 8 times the whole measured field.", "The remaining notes are on the crystal's structure and ground state.", "The magnetic order is undecided, since the lowest states are too close to rank with confidence.", "The gap depends on the order: in r²SCAN+rVV10 and on the same k-points, another state, with a net moment of 14.0 μB per formula unit, has a gap that is 0.53 eV narrower.", "At its size, the gap in r²SCAN+rVV10 is typically 20 to 40% too narrow, by our tests, and can be under half the real one."]}, "run_times": {"this_property": ["r²SCAN+rVV10 single point with electric field gradients (10 atoms, 200 k-points, spin-polarised): 44 s on 16 vCPUs (Intel Xeon)."]}}